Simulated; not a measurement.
{"formula": "Ca2Ag3Zn4", "space_group": "Fmmm", "property": "Bader charges", "method": {"name": "r²SCAN, with Bader's analysis of the density", "program": "our DFT code", "known_error": "In our tests on over 100 crystals, our DFT code's and VASP's mean charges of an element differed by 0.01 e in the median, and by about 0.3 e at most, in perchlorates, where our DFT code's match a calculation with all the electrons."}, "notes": ["Sites are numbered by element in the order of the structure's list, and are given only where an element's atoms differ by 0.05 e or more.", "A Bader charge is not an oxidation state: in a salt it's usually smaller, and in an alloy it also counts how the atoms share the space.", "Our own script averages the atoms' charges, and gives any maximum of the density on a bond between two like atoms of a non-metal or metalloid to those atoms.", "Electrons between the atoms, as in an electride, count as an atom's unless the density has a maximum there."], "values": {"mean_charges_e": {"Ca": 1.37, "Ag": -0.51, "Zn": -0.31}, "charges_of_unlike_sites_e": {"Ag1": -0.47, "Ag2": -0.53}, "mean_basin_volumes_Å3": {"Ca": 14.5, "Ag": 21.5, "Zn": 21.0}}, "structure": {"cell": {"a": 5.402, "b": 9.749, "c": 13.507}, "sites": [["Ca", "8i", 0, 0, 0.3616], ["Ag", "4a", 0, 0, 0], ["Ag", "8e", 0.25, 0.25, 0], ["Zn", "16m", 0, 0.1759, 0.1687]], "relaxed_in": "r²SCAN", "starting_structure": "a calculated one from the Alexandria database"}, "ground_state": {"method": "r²SCAN", "program": "our DFT code", "energy_above_hull_meV_per_atom": 96, "magnetic_order": "none"}, "run_times": {"this_property": ["Our DFT code, r²SCAN single point with Bader charges (9 atoms, 500 k-points): 62 s on 4 vCPUs (Intel Xeon)."]}}